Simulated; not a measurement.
{"film": "Ru", "face": "Ru(0001)", "precursor": "Ru(dmbd)(CO)3", "co_reactants": ["O2"], "abbreviations": {"dmbd": "2,3-dimethylbutadiene, C6H10"}, "about": "A calculated cycle of thermal atomic layer deposition (ALD), in growth on one face of the film itself, so it says nothing of nucleation on another material. Its values are calculated, and use a measurement only where they say so. The precursor and the process may never have been tried, and volatility wasn't calculated. * marks an adsorbed species, (g) a gas and (s) a solid. Formulas show which atoms are joined, and no multiple bonds.", "caveat": "In rev-vdW-DF2's tests of this slab with Cl, CO and an adatom, a finer k-mesh than the energies' moved an energy of adsorption by up to 0.01 eV (0.5%), a wider cell (where the site was the same) by 0.01 eV (0.6%), and more held layers by 0.07 eV (3.3%), where the percentages are of those energies' mean size.", "series": ["Thermal ALD on Ru(0001) with O2, in which the metal's precursor changes", "Thermal ALD on Ru(0001) from Ru(dmbd)(CO)3, in which the co-reactant changes", "Thermal ALD from Ru(dmbd)(CO)3 and O2, in which the film or its face changes"], "conditions": "Ru(dmbd)(CO)3 at 10 Pa for 2 s, then O2 at 100 Pa for 10 s, each followed by 5 s in vacuum.", "method": {"slab": "The slab was cut from the crystal at rev-vdW-DF2's lattice (a = 2.711, c = 4.276 Å), and is 6.4 Å thick, with its lowest 50% of atoms held.", "dft": "Plane-wave PAW DFT in our DFT code. Each adsorbed fragment and each step was calculated alone on a slab about 11 to 14 Å wide. Learned potentials proposed poses and paths, and rev-vdW-DF2 gave the structures and the adsorbates' harmonic vibrations. r²SCAN+rVV10, optB88-vdW and RPBE are single points on those. optB88-vdW is close kin to rev-vdW-DF2, so their agreement shows little. RPBE has no dispersion, and can leave a molecule unbound on those structures, which acts as a false barrier to its landing, so its kinetics means little for bulky precursors.", "network": "The steps were listed by rule: the loss of each ligand, the scissions of small fragments, chosen transfers of H and of ligands, and the ways to volatile products. A step outside that list may be faster. A metal complex or silane that any of our cycles doses is taken only in the pose in which it lands, even where a step makes it on the face. Some have a form that is lower by 0.2 to about 2 eV, so such a step can be far too slow. A larger ligand breaks down only by the one or two routes that a rough search with the learned potential PET-MAD found easiest, and takes H in one order. That choice matters: for one Ru precursor, adding other cycles' carbon fragments cut the growth 7 to 600 times, and the precursor's own deposition thousands of times.", "rates": "Harmonic transition-state theory, on the adsorbates' own modes less a saddle's lowest, with those under 50 cm⁻¹ raised to that, and ideal gases with their full entropy. There's no tunnelling, and equivalent paths count once. Diffusion and a molecule's landing in its adsorbed state are assumed to have no barrier. An atom joins or leaves a solid, with no barrier, as a bare adatom. On a flat face a lone one usually lies well above the solid, so the last ligand may leave more easily at a real step or island. A metal atom can also do so with one of the face's O, as at a kink, and in a further run with one halogen. Either can give etching, which may or may not be real. Where DFT's layers of a compound film's own elements, or of Al or Zn, gather into islands, atoms also pass straight between those and the solids, which can speed etching as well as growth, though a step's values are a lone adatom's. Other atoms first have to leave theirs.", "simulation": "Our own mean-field rate equations, with 15 sites a nm² and nothing fitted to measurements, ran from the clean face for up to 100 cycles. Residues can go on building up for thousands, so even a growth that isn't marked as still changing may later fall, or stop. By-products never return, one with a metal, Si or B but no C or H leaves no faster than its vapour pressure in that functional allows (where it isn't also a reactant, and the calculated solids and 100 Pa of O2 can make it up; RPBE's is often many powers of ten above the others', and can give false etching), and the face keeps its structure. In a cycle, residues stay on top and block the face, and a solid that their chemical potentials favour is only noted. The precursor was also run by itself, on the steps that all its cycles on this face share, and once more with its metal's carbides, nitrides, oxides and phosphides free to grow and one atomic layer of the film within reach. Any carbon of its own can also become graphite, with no barrier, in a third such run, and in no other. In those three its own O, and its N except on a nitride, are crowded as its other fragments are. No other solid has a surface of its own, so the model can miss the growth of an oxide that ends a real window. The cycles ended sooner only where they repeated exactly, or were very slow to integrate. Any others are marked as still changing if their deposit varied by over 5% plus 0.005 atoms a nm² in the last 30, unless they swing. A swing's mean can depend on the time steps. Bare foreign adatoms that are under 1e-20 a site name no solid, unless the face also holds islands of them, or bare carbon chains.", "crowding": "A fragment's binding weakens as in DFT's layers of it, or of one with the same two or more atoms other than H, and steeply beyond the densest, which a small cell can make too sharp for a large ligand. Any other, and NH3, is raised by the layer's spreading pressure times its van der Waals footprint, and if it's volatile by at most its binding. Any attraction in DFT's layers is left out, unless single atoms gather into islands. A gas with a calculated vapour pressure counts as volatile above 1e-4 Pa, a sharp switch that can itself start or stop the growth. Only this cycle's own layers lend their curves, so another cycle on this face may crowd the same fragment differently. A molecule that may lie on top of the layer takes almost no room, so one that evaporates slowly can pile up past a layer. A metal complex's saddle is raised as its reactants are, and any other by the mean of its two sides. There are no hydrogen bonds between unlike species, so NH3 and H2O are hindered too much. In 5678 of our rev-vdW-DF2 calculations of a fragment or a saddle in a layer of another, made after this rule was chosen, the mean rise was 0.52 eV, and 0.80 eV by this rule, whose mean error was 0.50 eV (77% of the rises' mean size). 40% of those layers were of O, CO, Cl or F, and 75% on pure metals. A full layer can jam, since a step's products need their whole size in it, which can give a false lack of growth. Growth can be very sensitive to those sizes: making one residue 7% smaller cut one cycle's a hundredfold, and giving fragments that differ only in H their own sizes, in place of one, moved some onsets by over 200 K, in several functionals alike. The model also assumes that H crowds only H, that bare metal atoms crowd only each other, that a co-reactant's own O, N, halogen, Si, B, Al or Zn species crowd only each other (but for O beside a halide or oxide precursor), and that all the rest crowd each other. In DFT's layers those groups do crowd each other. The assumption stands in for a real layer's defects and for reactions on top of it, so the groups' amounts can add up to more than a real face holds. One further run has a single group. Where a layer was calculated in two cells, and its lone fragment binds more strongly in the wider one than in the narrower, that gain is left out, as is any smaller repulsion."}, "checks_against_measurements": ["This model missed our pass mark against published processes (70% of each outcome right, and temperatures within 50 K, better than guessing their median and 75% in order). So did an earlier version, whose cases guided its changes. It ran at its own doses, on flat faces, and is fitted to no case, but wasn't built blind to any. Growth counted, self-limited or not, at any temperature that the paper tried, unless one foreign solid stayed favoured. The figures are rev-vdW-DF2's. Its new cases are too few for a pass. Of 6 processes that grew the metal, it grew it in 3, but all of those are just old cases with one more dose. In 6 that grew an oxide or a nitride, it grew no metal, but nothing else either. For 7 precursors, its temperatures of decomposition were a mean 219 K from the published ones (42% of the absolute temperature; +162 K with its sign), or 120 K (23%; +40 K) if their carbon can become graphite, against 85 K for guessing their median. Many of the published ones are only upper bounds, and one is disputed. On the old cases, which are no test of the changes, it grew the metal in 19 of the 24 that did (RPBE in 4, and rev-vdW-DF2 in 2 if every adsorbate crowds every other), and wrongly in 3 of the 11 that didn't. It was off by 78 K (16%; +58 K) in 18 lowest reported temperatures of growth, against 47 K for guessing, and by 267 K (50%; +255 K) in 8 of decomposition, or 126 K (24%; +37 K) with graphite, against 86 K. Temperatures outside 50 to 650 °C count as those ends, and without graphite 9 of the 15 precursors didn't decompose below 650 °C. Most of the processes that grew the metal burn the ligands of Ru, Rh or Ir, and none confirms the model's growth from a chloride, or of a silicide or an aluminide.", "Against the tabulated enthalpies of 26 whole reactions of 12 precursors (halides, carbonyls and RuO₄), for each molecule of precursor, the mean absolute error was 1.57 eV (47% of the mean size) in rev-vdW-DF2, 1.59 (47%) in r²SCAN+rVV10, 1.94 (57%) in optB88-vdW and 1.76 (52%) in RPBE. Every one was too far uphill in every method, so the methods' spread doesn't show this error. VASP repeated three of them in all but RPBE, and was a further 0.05 to 0.36 eV uphill (2% to 13% of the error). In rev-vdW-DF2, 93 differences between them of over 0.3 eV (5.1 on average) were 15% off, and 95% had the right sign. So rev-vdW-DF2 missed our pass mark (0.5 eV and 15%). For 3 that burn two precursors' ligands, the mean absolute error was 5.53 eV (8.9% of the mean size) in rev-vdW-DF2, 4.46 (7.1%) in r²SCAN+rVV10, 5.67 (9.1%) in optB88-vdW and 4.88 (7.8%) in RPBE. So rev-vdW-DF2 missed our pass mark (the same).", "Against 15 barriers of small molecules on Ru, Rh, Ir and NiAl, derived from measurements (three are those of functionals that match molecular beams, one of them RPBE), the mean absolute error was 0.41 eV (46% of the mean size) in rev-vdW-DF2, 0.50 (55%) in r²SCAN+rVV10, 0.35 (39%) in optB88-vdW and 0.16 (18%) in RPBE. On average rev-vdW-DF2 put the 7 from the gas 0.56 eV (77%) too low, the 5 splittings on the surface 0.29 eV (31%) too low and the 3 recombinations 0.28 eV (22%) too high. In rev-vdW-DF2, 29 differences between them of over 0.2 eV (0.87 on average) were 58% off, and 86% had the right sign. So rev-vdW-DF2 missed our pass mark (0.2 eV and 25%, with differences under 50% off and 85% right in sign). RPBE met it. Trends between faces are barely tested. No measured case had a halogen, a precursor or a large ligand, or was on Mo or a silicide.", "Against 9 binding energies of H, O and small molecules on Ru, Rh and Ir, derived from measurements, the mean absolute error was 0.33 eV (29% of the mean size) in rev-vdW-DF2, 0.49 (43%) in r²SCAN+rVV10, 0.33 (29%) in optB88-vdW and 0.29 (25%) in RPBE. In rev-vdW-DF2, all of them were too strong. RPBE's error is mostly that of NH₃ and two alkanes, which it binds too weakly or not at all. In rev-vdW-DF2, 7 differences between them of over 0.2 eV (0.61 on average) were 25% off, and 100% had the right sign. So rev-vdW-DF2 missed our pass mark (0.2 eV and 25%, with differences under 50% off and 85% right in sign). Trends between faces are barely tested. No measured case had a halogen, a precursor or a large ligand, or was on Mo or a compound."], "this_network": {"fragments": 88, "steps": {"with a saddle": 152, "with no saddle on their lowest proposed path": 5, "with an estimated top": 5}, "layers": 11}, "how_steps_are_given": "Each functional's list is the reaction energy and the barrier (electronic, in eV), and log10 of the rate constant per second at 200, 300 and 400 °C. All are for the bare face, and count from reactants that lie apart, so crowding changes them. A rate is the constant times each reactant's coverage, and a landing's is for one site at its dose's pressure. The bonds and the prefactor are rev-vdW-DF2's, and the prefactor goes with the electronic barrier at 300 °C. The lists of fastest steps rank only scissions, chosen transfers and desorption, and not additions or most other reverse steps, which may be faster.", "cycle": {"simulation": "rev-vdW-DF2's at 325 °C", "outcome": "self-limited growth", "its last cycle's balance for each Ru atom, to two figures, without traces but with side reactions, which an endless supply of gas can make huge": "Ru(dmbd)(CO)3(g) + 6.2 O2(g) → Ru(s) + 6.3 CO2(g) + 2.7 CO(g) + 4.9 H2(g) + 0.068 H2O(g)", "route": "One closed route along that cycle's net flows, for one unit of Ru. Others run beside it, so its net reaction needn't be the balance.", "net": {"reaction": "Ru(dmbd)(CO)3(g) + 15/2 O2(g) → Ru(s) + 9 CO2(g) + 5 H2(g)", "electronic energy, and free energy at 200, 300 and 400 °C with each gas at 1 bar, in eV": {"rev-vdW-DF2": [-29.73, -33.22, -33.8, -34.39], "r²SCAN+rVV10": [-28.99, -32.47, -33.05, -33.64], "optB88-vdW": [-29.79, -33.28, -33.86, -34.45], "RPBE": [-29.44, -32.92, -33.5, -34.09]}, "agreement": "The functionals agree on the sign at 300 °C, where they differ by up to 0.81 eV, or 2% of its mean size.", "by_other_methods": {"about": "Enthalpy at 298 K, partly from measurement. The gases and the solid's free atoms are in each method, in Gaussians, with rev-vdW-DF2's vibrations. The atoms condense by their elements' measured enthalpies of sublimation (CRC Handbook, 2000), and a compound forms from its elements in rev-vdW-DF2. It has no spin–orbit coupling, whose lowering of a heavy atom would put deposition further downhill. No rate or simulation uses it. Against the tabulated enthalpies of 12 reductions of gaseous halides and oxides by H₂, the mean absolute error was 0.46 eV (20% of the mean size) in ωB97M-V, 0.55 (23%) in ωB97M(2) and 0.35 (15%) in CCSD(T). So ωB97M-V missed our pass mark (0.5 eV and 15%). On the 26 reactions by which the slabs' methods were checked, the mean absolute error was 0.72 eV (21% of the mean size) in ωB97M-V, 0.85 (25%) in ωB97M(2) and 0.32 (9.4%) in CCSD(T). On the 3 that burn ligands, the mean absolute error was 1.68 eV (2.7% of the mean size) in ωB97M-V, 1.68 (2.7%) in ωB97M(2) and 0.32 (2.1%) in CCSD(T) (on the 1 that gave a value). No scored case had Rh or Ir.", "enthalpy_at_25_°C_eV": {"CCSD(T)": -31.5, "ωB97M-V": -31.51, "ωB97M(2)": -30.89}}}, "doses": [{"dose": "Ru(dmbd)(CO)3", "sum": "Ru(dmbd)(CO)3(g) + 5 O* → Ru(s) + CH2C(C)CC* + 4 CO2(g) + 4 H2(g)", "steps": [{"step": "Ru(dmbd)(CO)3(g) → Ru(dmbd)(CO)3*", "rev-vdW-DF2": [-3.77, 0.0, 3.7, 3.7, 3.6], "r²SCAN+rVV10": [-4.39, 0.0, 3.7, 3.7, 3.6], "optB88-vdW": [-3.63, 0.0, 3.7, 3.7, 3.6], "RPBE": [-0.92, 0.0, 3.7, 3.7, 3.6]}, {"step": "Ru(dmbd)(CO)3* → Ru(CH3C(CH)C(CH2)CH3)(CO)3* + H*", "note": "Its top is the highest of several saddles.", "rev-vdW-DF2": [-0.33, 0.28, 12.8, 12.9, 13.0], "r²SCAN+rVV10": [-0.41, 0.17, 13.0, 13.1, 13.1], "optB88-vdW": [-0.18, 0.41, 11.4, 11.7, 12.0], "RPBE": [-0.36, 0.57, 9.6, 10.3, 10.8], "bonds_at_the_saddle": "C–H 1.59 Å", "log10_prefactor": 15.3}, {"step": "Ru(CH3C(CH)C(CH2)CH3)(CO)3* → Ru(CO)3* + CH3C(CH)C(CH2)CH3*", "rev-vdW-DF2": [-0.63, 0.07, 11.8, 12.0, 12.1], "r²SCAN+rVV10": [-0.69, 0.11, 11.4, 11.6, 11.8], "optB88-vdW": [-0.53, 0.0, 12.7, 12.7, 12.7], "RPBE": [-0.53, 0.0, 13.0, 13.1, 13.1], "bonds_at_the_saddle": "Ru–C 2.80 Å", "log10_prefactor": 12.6}, {"step": "CH3C(CH)C(CH2)CH3* → CH3C(C)C(CH2)CH3* + H*", "rev-vdW-DF2": [-0.33, 0.25, 11.4, 11.7, 12.0], "r²SCAN+rVV10": [-0.37, 0.25, 11.4, 11.8, 12.0], "optB88-vdW": [-0.31, 0.27, 11.2, 11.6, 11.8], "RPBE": [-0.33, 0.25, 11.4, 11.7, 12.0], "bonds_at_the_saddle": "C–H 1.59 Å", "log10_prefactor": 13.9}, {"step": "CH3C(C)C(CH2)CH3* → CH3C(C)C(CH)CH3* + H*", "rev-vdW-DF2": [-0.56, 0.18, 12.2, 12.4, 12.5], "r²SCAN+rVV10": [-0.62, 0.16, 12.5, 12.6, 12.7], "optB88-vdW": [-0.47, 0.27, 11.3, 11.6, 11.9], "RPBE": [-0.53, 0.21, 11.9, 12.1, 12.3], "bonds_at_the_saddle": "C–H 1.49 Å", "log10_prefactor": 14.0}, {"step": "CH3C(C)C(CH)CH3* → CH3C(C)C(C)CH3* + H*", "rev-vdW-DF2": [-0.27, 0.3, 11.0, 11.4, 11.7], "r²SCAN+rVV10": [-0.29, 0.31, 10.9, 11.3, 11.6], "optB88-vdW": [-0.24, 0.33, 10.6, 11.1, 11.4], "RPBE": [-0.27, 0.3, 10.9, 11.4, 11.7], "bonds_at_the_saddle": "C–H 1.59 Å", "log10_prefactor": 14.0}, {"step": "CH3C(C)C(C)CH3* → CH3C(C)C(C)CH2* + H*", "rev-vdW-DF2": [-0.09, 0.78, 6.2, 7.3, 8.2], "r²SCAN+rVV10": [-0.2, 0.73, 6.6, 7.7, 8.5], "optB88-vdW": [0.01, 0.88, 5.0, 6.4, 7.4], "RPBE": [0.14, 0.99, 3.9, 5.5, 6.6], "bonds_at_the_saddle": "C–H 1.47 Å", "log10_prefactor": 14.2}, {"step": "CH3C(C)C(C)CH2* → CH2C(C)C(C)CH2* + H*", "rev-vdW-DF2": [-0.02, 0.9, 4.7, 6.1, 7.1], "r²SCAN+rVV10": [-0.12, 0.86, 5.1, 6.4, 7.4], "optB88-vdW": [0.08, 1.0, 3.7, 5.3, 6.4], "RPBE": [0.23, 1.12, 2.4, 4.2, 5.5], "bonds_at_the_saddle": "C–H 1.45 Å", "log10_prefactor": 14.0}, {"step": "CH2C(C)C(C)CH2* + O* → CH2C(C)C(C)CH2O*", "rev-vdW-DF2": [1.21, 1.69, -4.7, -1.6, 0.6], "r²SCAN+rVV10": [1.38, 1.95, -7.5, -3.9, -1.3], "optB88-vdW": [1.19, 1.63, -4.1, -1.1, 1.0], "RPBE": [1.18, 1.66, -4.4, -1.3, 0.8], "bonds_at_the_saddle": "C–O 1.99 Å", "log10_prefactor": 13.3}, {"step": "CH2C(C)C(C)CH2O* → CH2C(C)C(C)CHO* + H*", "rev-vdW-DF2": [-0.28, 0.91, 5.0, 6.4, 7.5], "r²SCAN+rVV10": [-0.37, 0.9, 5.0, 6.5, 7.5], "optB88-vdW": [-0.18, 1.0, 4.0, 5.6, 6.7], "RPBE": [-0.22, 1.03, 3.7, 5.3, 6.5], "bonds_at_the_saddle": "C–H 1.59 Å", "log10_prefactor": 14.4}, {"step": "CH2C(C)C(C)CHO* → CH2C(C)C(C)CO* + H*", "rev-vdW-DF2": [0.16, 0.79, 6.8, 8.1, 9.0], "r²SCAN+rVV10": [0.16, 0.87, 6.0, 7.4, 8.4], "optB88-vdW": [0.19, 0.79, 6.9, 8.1, 9.0], "RPBE": [-0.05, 0.58, 9.0, 9.9, 10.5], "bonds_at_the_saddle": "C–H 1.56 Å", "log10_prefactor": 15.0}, {"step": "CH2C(C)C(C)CO* → CH2C(C)CC* + CO*", "rev-vdW-DF2": [-0.51, 0.65, 6.9, 8.1, 8.9], "r²SCAN+rVV10": [-0.61, 0.71, 6.3, 7.5, 8.4], "optB88-vdW": [-0.54, 0.61, 7.3, 8.4, 9.1], "RPBE": [-0.62, 0.71, 6.3, 7.5, 8.4], "bonds_at_the_saddle": "C–C 2.05 Å", "log10_prefactor": 13.8}, {"step": "Ru(CO)3* → Ru(CO)2* + CO*", "note": "Its top isn't a converged saddle, but is held where a learned potential's was.", "rev-vdW-DF2": [-0.11, 0.21, 11.0, 11.3, 11.6], "r²SCAN+rVV10": [-0.18, 0.24, 10.7, 11.1, 11.4], "optB88-vdW": [-0.08, 0.23, 10.8, 11.2, 11.5], "RPBE": [-0.05, 0.26, 10.4, 10.9, 11.2], "log10_prefactor": 13.2}, {"step": "Ru(CO)2* → Ru(CO)* + CO*", "rev-vdW-DF2": [0.18, 0.41, 9.1, 9.9, 10.5], "r²SCAN+rVV10": [0.25, 0.51, 8.0, 9.0, 9.7], "optB88-vdW": [0.07, 0.33, 10.0, 10.6, 11.1], "RPBE": [-0.23, 0.13, 12.1, 12.4, 12.6], "bonds_at_the_saddle": "Ru–O 3.27 Å", "log10_prefactor": 13.5}, {"step": "Ru(CO)* → Ru* + CO*", "rev-vdW-DF2": [-0.19, 0.27, 10.0, 10.5, 10.9], "r²SCAN+rVV10": [-0.21, 0.27, 9.9, 10.5, 10.8], "optB88-vdW": [-0.22, 0.26, 10.1, 10.5, 10.9], "RPBE": [-0.22, 0.31, 9.6, 10.2, 10.6], "bonds_at_the_saddle": "Ru–C 2.84 Å", "log10_prefactor": 12.9}, {"step": "CO* + O* → CO2*", "times": "4", "rev-vdW-DF2": [1.39, 1.67, -4.9, -1.8, 0.4], "r²SCAN+rVV10": [1.45, 1.85, -6.7, -3.3, -0.9], "optB88-vdW": [1.46, 1.68, -5.0, -1.9, 0.3], "RPBE": [1.5, 1.68, -4.9, -1.8, 0.3], "bonds_at_the_saddle": "O–C 1.69 Å", "log10_prefactor": 12.9}, {"step": "CO2* → CO2(g)", "times": "4", "rev-vdW-DF2": [0.5, 0.5, 10.9, 11.8, 12.4], "r²SCAN+rVV10": [0.74, 0.74, 8.3, 9.7, 10.6], "optB88-vdW": [0.45, 0.45, 11.4, 12.2, 12.8], "RPBE": [-0.37, 0.0, 13.0, 13.1, 13.1], "log10_prefactor": 16.2}, {"step": "2 H* → H2*, with no saddle by assumption", "times": "4", "note": "Many starts of H2* fell apart as they relaxed on the learned potential PET-MAD, so the simulation lets it split and rejoin with no saddle, beside any path that has one. DFT didn't test that.", "reaction_energy_eV": {"rev-vdW-DF2": 0.71, "r²SCAN+rVV10": 0.77, "optB88-vdW": 0.67, "RPBE": 0.66}}, {"step": "H2* → H2(g)", "times": "4", "rev-vdW-DF2": [0.52, 0.52, 9.1, 9.9, 10.5], "r²SCAN+rVV10": [0.69, 0.69, 7.3, 8.5, 9.3], "optB88-vdW": [0.44, 0.44, 9.9, 10.6, 11.1], "RPBE": [0.28, 0.28, 11.6, 12.0, 12.3], "log10_prefactor": 14.5}, {"step": "Ru* → Ru(s)", "reaction_energy_eV": {"rev-vdW-DF2": -1.34, "r²SCAN+rVV10": -1.37, "optB88-vdW": -1.26, "RPBE": -1.24}}]}, {"dose": "O2", "sum": "CH2C(C)CC* + 15/2 O2(g) → 5 CO2(g) + H2(g) + 5 O*", "steps": [{"step": "CH2C(C)CC* → CH2CCC* + C*", "rev-vdW-DF2": [-0.16, 1.26, 0.9, 3.1, 4.7], "r²SCAN+rVV10": [-0.24, 1.39, -0.6, 1.9, 3.7], "optB88-vdW": [-0.17, 1.22, 1.3, 3.5, 5.0], "RPBE": [-0.15, 1.09, 2.7, 4.6, 6.0], "bonds_at_the_saddle": "C–C 1.91 Å", "log10_prefactor": 14.2}, {"step": "CH2CCC* → CHCCC* + H*", "rev-vdW-DF2": [-0.12, 0.62, 8.1, 9.0, 9.7], "r²SCAN+rVV10": [-0.19, 0.59, 8.4, 9.3, 9.9], "optB88-vdW": [-0.02, 0.71, 7.1, 8.2, 9.0], "RPBE": [0.0, 0.72, 7.0, 8.1, 8.9], "bonds_at_the_saddle": "C–H 1.50 Å", "log10_prefactor": 14.5}, {"step": "CHCCC* → CHC* + C2*", "rev-vdW-DF2": [-0.2, 1.25, -0.1, 2.2, 3.7], "r²SCAN+rVV10": [-0.32, -0.2, 2.0, 3.6], "optB88-vdW": [-0.15, 1.34, -1.0, 1.4, 3.1], "RPBE": [-0.18, 1.29, -0.4, 1.9, 3.5], "bonds_at_the_saddle": "C–C 1.91 Å", "log10_prefactor": 13.2}, {"step": "O2(g) → O2*", "times": "15/2", "rev-vdW-DF2": [-1.0, 0.0, 5.2, 5.1, 5.1], "r²SCAN+rVV10": [-0.82, 0.0, 5.2, 5.1, 5.1], "optB88-vdW": [-1.02, 0.0, 5.2, 5.1, 5.1], "RPBE": [-0.36, 0.0, 5.2, 5.0, 4.7]}, {"step": "O2* → 2 O*, with no saddle by assumption", "times": "15/2", "note": "Many starts of O2* fell apart as they relaxed on the learned potential PET-MAD, so the simulation lets it split and rejoin with no saddle, beside any path that has one. DFT didn't test that.", "reaction_energy_eV": {"rev-vdW-DF2": -5.12, "r²SCAN+rVV10": -5.59, "optB88-vdW": -5.11, "RPBE": -4.73}}, {"step": "CHC* + O* → CHCO*", "rev-vdW-DF2": [0.84, 2.14, -9.6, -5.6, -2.8], "r²SCAN+rVV10": [0.98, 2.37, -12.0, -7.6, -4.5], "optB88-vdW": [0.85, 2.1, -9.2, -5.3, -2.5], "RPBE": [0.65, 2.05, -8.7, -4.9, -2.2], "bonds_at_the_saddle": "C–O 1.81 Å", "log10_prefactor": 13.2}, {"step": "CHCO* → CO* + CH*", "rev-vdW-DF2": [-0.89, 0.36, 10.0, 10.6, 11.1], "r²SCAN+rVV10": [-0.95, 0.43, 9.3, 10.1, 10.6], "optB88-vdW": [-0.99, 0.34, 10.2, 10.8, 11.3], "RPBE": [-1.11, 0.26, 11.1, 11.5, 11.9], "bonds_at_the_saddle": "C–C 1.74 Å", "log10_prefactor": 13.8}, {"step": "C2* + O* → CCO*", "rev-vdW-DF2": [0.15, 2.1, -9.1, -5.2, -2.5], "r²SCAN+rVV10": [0.38, 2.34, -11.6, -7.3, -4.2], "optB88-vdW": [0.06, 2.11, -9.2, -5.3, -2.5], "RPBE": [-0.3, 2.02, -8.3, -4.5, -1.9], "bonds_at_the_saddle": "C–O 1.78 Å", "log10_prefactor": 13.3}, {"step": "CCO* → CO* + C*", "rev-vdW-DF2": [-0.63, 0.38, 9.0, 9.6, 10.0], "r²SCAN+rVV10": [-0.81, 0.31, 9.7, 10.2, 10.6], "optB88-vdW": [-0.62, 0.43, 8.4, 9.2, 9.7], "RPBE": [-0.59, 0.44, 8.4, 9.1, 9.6], "bonds_at_the_saddle": "C–C 1.76 Å", "log10_prefactor": 13.0}, {"step": "CH* → C* + H*", "rev-vdW-DF2": [0.05, 0.84, 5.2, 6.6, 7.6], "r²SCAN+rVV10": [-0.04, 0.82, 5.4, 6.8, 7.8], "optB88-vdW": [0.11, 0.9, 4.6, 6.1, 7.2], "RPBE": [0.12, 0.9, 4.7, 6.2, 7.2], "bonds_at_the_saddle": "C–H 1.62 Å", "log10_prefactor": 14.1}, {"step": "C* + O* → CO*", "times": "3", "rev-vdW-DF2": [0.25, 2.28, -10.4, -6.1, -3.2], "r²SCAN+rVV10": [0.44, 2.51, -12.7, -8.1, -4.8], "optB88-vdW": [0.18, 2.3, -10.6, -6.3, -3.3], "RPBE": [-0.21, 2.21, -9.6, -5.5, -2.6], "bonds_at_the_saddle": "C–O 1.77 Å", "log10_prefactor": 13.9}, {"step": "CO* + O* → CO2*", "times": "5", "values": "as above"}, {"step": "CO2* → CO2(g)", "times": "5", "values": "as above"}, {"step": "2 H* → H2*, with no saddle by assumption", "values": "as above"}, {"step": "H2* → H2(g)", "values": "as above"}]}]}, "competing_reactions": {"fastest_steps_of_each_reactant_and_ligand": {"Ru(dmbd)(CO)3*": [{"step": "Ru(dmbd)(CO)3* → Ru(CH3C(CH)C(CH2)CH3)(CO)3* + H*", "values": "as above"}, {"step": "Ru(dmbd)(CO)3* → Ru(dmbd)(CO)2* + CO*", "rev-vdW-DF2": [-0.43, 0.2, 10.1, 10.6, 10.9], "r²SCAN+rVV10": [-0.44, 0.17, 10.5, 10.9, 11.1], "optB88-vdW": [-0.41, 0.27, 9.4, 10.0, 10.4], "RPBE": [-0.95, 0.0, 12.6, 12.6, 12.6], "bonds_at_the_saddle": "Ru–C 2.49 Å", "log10_prefactor": 12.4}, {"step": "Ru(dmbd)(CO)3* → Ru(CO)3* + dmbd*", "note": "Its top isn't a converged saddle, but is held where a learned potential's was.", "rev-vdW-DF2": [-0.54, 0.3, 2.7, 4.3], "r²SCAN+rVV10": [-0.63, 1.33, -0.3, 2.1, 3.9], "optB88-vdW": [-0.34, 1.31, -0.1, 2.3, 4.0], "RPBE": [-0.5, 1.12, 1.9, 4.0, 5.4], "log10_prefactor": 13.8}, {"step": "Ru(dmbd)(CO)3* → Ru(dmbd)(CO)3(g)", "rev-vdW-DF2": [3.77, 3.77, -20.1, -13.1, -8.2], "r²SCAN+rVV10": [4.39, 4.39, -26.7, -18.5, -12.8], "optB88-vdW": [3.63, 3.63, -18.7, -11.9, -7.1], "RPBE": [0.92, 0.92, 10.2, 12.0, 13.1], "log10_prefactor": 20.1}], "O2*": [{"step": "O2* → 2 O*", "note": "Its lowest proposed path had no saddle. Any further barrier is the height of a pose on that path over the lowest one.", "rev-vdW-DF2": [-5.12, 0.0, 13.0, 13.1, 13.1], "r²SCAN+rVV10": [-5.59, 0.0, 13.0, 13.1, 13.1], "optB88-vdW": [-5.11, 0.0, 13.0, 13.1, 13.1], "RPBE": [-4.73, 0.0, 13.0, 13.1, 13.1], "log10_prefactor": 13.1}, {"step": "O2* → O2(g)", "rev-vdW-DF2": [1.0, 1.0, 5.8, 7.5, 8.7], "r²SCAN+rVV10": [0.82, 0.82, 7.7, 9.1, 10.1], "optB88-vdW": [1.02, 1.02, 5.5, 7.3, 8.5], "RPBE": [0.36, 0.36, 12.6, 13.1, 13.1], "log10_prefactor": 16.3}], "dmbd*": [{"step": "dmbd* → CH3C(CH)C(CH2)CH3* + H*", "rev-vdW-DF2": [-0.42, 0.22, 11.9, 12.1, 12.3], "r²SCAN+rVV10": [-0.47, 0.22, 11.8, 12.1, 12.3], "optB88-vdW": [-0.37, 0.27, 11.4, 11.7, 11.9], "RPBE": [-0.39, 0.25, 11.5, 11.8, 12.0], "bonds_at_the_saddle": "C–H 1.56 Å", "log10_prefactor": 14.0}, {"step": "dmbd* + O* → CH3C(CH)C(CH2)CH3* + OH*", "rev-vdW-DF2": [0.31, 1.32, 0.5, 2.8, 4.4], "r²SCAN+rVV10": [0.34, 1.42, -0.6, 1.9, 3.6], "optB88-vdW": [0.32, 1.37, 0.0, 2.3, 4.0], "RPBE": [0.28, 1.35, 0.2, 2.6, 4.2], "bonds_at_the_saddle": "C–H 1.50 Å, H–O 1.28 Å", "log10_prefactor": 14.4}, {"step": "dmbd* → dmbd(g)", "rev-vdW-DF2": [2.54, 2.54, -9.0, -4.2, -0.8], "r²SCAN+rVV10": [2.95, 2.95, -13.4, -7.8, -3.9], "optB88-vdW": [2.28, 2.28, -6.2, -1.9, 1.1], "RPBE": [0.68, 0.68, 10.8, 12.2, 13.1], "log10_prefactor": 18.2}], "CO*": [{"step": "CO* → CO(g)", "rev-vdW-DF2": [2.03, 2.03, -5.3, -1.7, 0.8], "r²SCAN+rVV10": [2.22, 2.22, -7.3, -3.4, -0.6], "optB88-vdW": [1.99, 1.99, -4.8, -1.3, 1.1], "RPBE": [1.65, 1.65, -1.2, 1.7, 3.7], "log10_prefactor": 16.2}, {"step": "CO* → C* + O*", "rev-vdW-DF2": [-0.25, 2.03, -8.7, -5.1, -2.5], "r²SCAN+rVV10": [-0.44, 2.07, -9.1, -5.4, -2.8], "optB88-vdW": [-0.18, 2.13, -9.8, -5.9, -3.2], "RPBE": [0.21, 2.42, -12.9, -8.5, -5.4], "bonds_at_the_saddle": "C–O 1.77 Å", "log10_prefactor": 12.8}]}, "the_precursor_alone": {"about": "One dose and purge of the precursor on the clean face at 400 °C, in rev-vdW-DF2's simulation.", "gases_given_off_less_taken_up_per_nm2": {"H2(g)": 8.7, "CO(g)": 8.7, "Ru(dmbd)(CO)3(g)": -2.9, "C2H2(g)": 0.25}, "left_on_each_nm2": {"CH3C(C)CCH*": 2.7, "C2*": 1.5, "CH*": 0.096, "CHC*": 0.061}, "one_of_its_routes": "Ru(dmbd)(CO)3(g) → Ru(s) + CH3C(C)CCH* + 1/2 C2H2(g) + 3 CO(g) + 5/2 H2(g)", "steps": [{"step": "Ru(dmbd)(CO)3(g) → Ru(dmbd)(CO)3*", "values": "as above"}, {"step": "Ru(dmbd)(CO)3* → Ru(CH3C(CH)C(CH2)CH3)(CO)3* + H*", "values": "as above"}, {"step": "Ru(CH3C(CH)C(CH2)CH3)(CO)3* → Ru(CO)3* + CH3C(CH)C(CH2)CH3*", "values": "as above"}, {"step": "CH3C(CH)C(CH2)CH3* → CH3C(C)C(CH2)CH3* + H*", "values": "as above"}, {"step": "CH3C(C)C(CH2)CH3* → CH3C(C)C(CH)CH3* + H*", "values": "as above"}, {"step": "CH3C(C)C(CH)CH3* → CH3C(C)CCH3* + CH*", "rev-vdW-DF2": [0.05, 0.79, 4.9, 6.4, 7.4], "r²SCAN+rVV10": [-0.07, 0.83, 4.5, 6.0, 7.1], "optB88-vdW": [0.05, 0.81, 4.8, 6.2, 7.3], "RPBE": [0.14, 0.83, 4.5, 6.0, 7.1], "bonds_at_the_saddle": "C–C 1.94 Å", "log10_prefactor": 13.3}, {"step": "Ru(CO)3* → Ru(CO)2* + CO*", "values": "as above"}, {"step": "CH3C(C)CCH3* → CH3C(C)CCH2* + H*", "rev-vdW-DF2": [-0.33, 0.33, 10.5, 10.9, 11.2], "r²SCAN+rVV10": [-0.35, 0.35, 10.2, 10.7, 11.1], "optB88-vdW": [-0.26, 0.41, 9.7, 10.2, 10.7], "RPBE": [-0.22, 0.42, 9.6, 10.2, 10.6], "bonds_at_the_saddle": "C–H 1.55 Å", "log10_prefactor": 13.8}, {"step": "CH3C(C)CCH2* → CH3C(C)CCH* + H*", "rev-vdW-DF2": [-0.32, 0.38, 10.3, 10.9, 11.2], "r²SCAN+rVV10": [-0.39, 0.34, 10.7, 11.2, 11.5], "optB88-vdW": [-0.21, 0.48, 9.3, 10.0, 10.5], "RPBE": [-0.26, 0.42, 9.9, 10.5, 10.9], "bonds_at_the_saddle": "C–H 1.52 Å", "log10_prefactor": 14.2}, {"step": "Ru(CO)2* → Ru(CO)* + CO*", "values": "as above"}, {"step": "Ru(CO)* → Ru* + CO*", "values": "as above"}, {"step": "CO* → CO(g)", "times": "3", "values": "as above"}, {"step": "2 CH* → C2H2*", "times": "1/2", "rev-vdW-DF2": [0.42, 1.22, -0.2, 2.1, 3.7], "r²SCAN+rVV10": [0.53, 1.34, -1.6, 1.0, 2.7], "optB88-vdW": [0.45, 1.23, -0.4, 2.0, 3.6], "RPBE": [0.38, 1.17, 0.3, 2.5, 4.1], "bonds_at_the_saddle": "C–C 2.09 Å", "log10_prefactor": 12.8}, {"step": "C2H2* → C2H2(g)", "times": "1/2", "rev-vdW-DF2": [3.22, 3.22, -17.1, -11.2, -7.1], "r²SCAN+rVV10": [3.5, 3.5, -20.1, -13.7, -9.2], "optB88-vdW": [3.0, 3.0, -14.8, -9.3, -5.5], "RPBE": [2.42, 2.42, -8.7, -4.2, -1.1], "log10_prefactor": 17.1}, {"step": "2 H* → H2*, with no saddle by assumption", "times": "5/2", "values": "as above"}, {"step": "H2* → H2(g)", "times": "5/2", "values": "as above"}, {"step": "Ru* → Ru(s)", "values": "as above"}]}, "by_thermodynamics": {"about": "Each reactant's most favourable overall reaction by itself or with the film, whatever its rate, among the calculated solids and this network's gases, by rev-vdW-DF2's free energy at 300 °C.", "Ru(dmbd)(CO)3": {"reaction": "Ru(dmbd)(CO)3(g) → Ru(s) + 5 C(s) + 3/2 CO2(g) + 5/2 CH4(g)", "electronic energy, and free energy at 200, 300 and 400 °C with each gas at 1 bar, in eV": {"rev-vdW-DF2": [-3.3, -4.96, -5.27, -5.58], "r²SCAN+rVV10": [-3.36, -5.02, -5.33, -5.63], "optB88-vdW": [-3.24, -4.9, -5.21, -5.51], "RPBE": [-2.76, -4.42, -4.73, -5.03]}, "agreement": "The functionals agree on the sign at 300 °C, where they differ by up to 0.60 eV, or 12% of its mean size."}, "O2": {"reaction": "Ru(s) + O2(g) → RuO2(s)", "electronic energy, and free energy at 200, 300 and 400 °C with each gas at 1 bar, in eV": {"rev-vdW-DF2": [-3.52, -2.56, -2.37, -2.18], "r²SCAN+rVV10": [-3.73, -2.77, -2.58, -2.4], "optB88-vdW": [-3.79, -2.83, -2.64, -2.45], "RPBE": [-2.5, -1.54, -1.35, -1.16]}, "agreement": "The functionals agree on the sign at 300 °C, where they differ by up to 1.29 eV, or 58% of its mean size."}}, "decomposition_in_the_gas": {"method": "Single points in Gaussian bases in our DFT code, on PBE0-D3(BJ) structures, for the single steps that a search with the learned potential OrbMol-v2 found likeliest. Saddles have transition-state theory's rates, and bonds that break without one a ceiling, from rejoining at every collision. The rates are for 10 Pa of the vapour in 100 Pa of N2, and are forward ones alone, so less is lost where the products rejoin. Surfaces, chains and routes of several steps aren't counted, and can be far faster. Against 5 measured rates of silanes' and aluminium alkyls' eliminations at high pressure, the rates were off by a mean factor of 18.1 in ωB97M-V, 19.8 in PBE0-D3(BJ) and 86.0 in r²SCAN-D4. As free-energy barriers, in ωB97M-V, 8 differences between them of over 0.2 eV (0.68 on average) were 29% off, and 100% had the right sign. So ωB97M-V missed our pass mark (tenfold, with differences under 50% off and 85% right in sign). No transition metal's rate was checked, nor the slowing at low pressure. These rates aren't in the simulation.", "Ru(dmbd)(CO)3": {"fastest_at_400_°C": "Ru(dmbd)(CO)3 → Ru(dmbd)(CO)2 + CO", "log10 of a ceiling on the calculated channels' forward rate per second at 200, 300 and 400 °C": {"ωB97M-V": [0.7, 3.8, 5.8], "PBE0-D3(BJ)": [-1.4, 2.1, 4.5], "r²SCAN-D4": [-1.9, 1.7, 4.2], "ωB97M(2)": [-1.0, 2.4, 4.8], "CCSD(T)": [0.2, 3.4, 5.5]}}, "O2": {"fastest_at_400_°C": "O2 → 2 O", "log10 of a ceiling on the calculated channels' forward rate per second at 200, 300 and 400 °C": {"ωB97M-V": [-48.3, -38.7, -32.0], "PBE0-D3(BJ)": [-49.1, -39.4, -32.5], "r²SCAN-D4": [-51.4, -41.2, -34.1], "ωB97M(2)": [-47.9, -38.4, -31.7], "CCSD(T)": [-45.8, -36.6, -30.2]}}}}, "simulated_growth": {"about": "Simulated every 25 °C. Growth is the metal's atoms a nm² in the last cycle, and counts from 0.15. It's unlimited, as in chemical vapour deposition, if it's over 30 or if a dose of the precursor by itself still deposits over a quarter as much after 200 to 1,900 s of it, on the shared steps, which lack any traps or routes that this cycle's add. That deposit may then still be changing, by tenfold or more. What one reactant deposits otherwise is named at about that share, and etching is a net loss of the metal. Such rates assume an endless supply of gas. Self-limited growth needn't be saturated, since the cycle may clear the residues that stop a reactant by itself. A window is where growth is self-limited, the metal's share of the deposit is within 9 at.% of the film's, the precursor doesn't go on depositing with its residues, and no foreign solid is named. One is named only if it's favoured at the end of every dose (in unlimited growth, of the precursor's), among the elements and the incomplete set of compounds, nearly all binary, that were calculated. The face also has to hold over one atom a nm² of each of its foreign elements, even if only in whole ligands, so a solid may be favoured within a window too. Of several, the one that gains most for each of its atoms is named, though another may be more stable. Where the cycles swing, and no solid passes that test in all of them, one that passes it in over half of them is named. All four functionals put every checked deposition from a halide, a carbonyl or RuO4 too far uphill, by about half of its enthalpy's mean size, so a lack of growth, or etching, may be false even where they agree.", "doubt": "The precursor's carbon has no sink in the model's main runs, so any that stays shuts the face, and limits the growth by assumption. A lack of deposition by the precursor alone, or a window's upper end, is therefore no sign that it's stable. In the other limit, if its carbon can also become graphite with no barrier, which may be too easy, the precursor alone first goes on depositing at 275 °C in rev-vdW-DF2. Only bare C atoms and chains become graphite, so any other fragments can jam the face, and delay that by over 100 K. RuO2 leaves as fast as its vapour pressure in the model allows at 500 °C in RPBE. That rate is an upper bound, and the pressure can be several powers of ten off, so any etching, onset or end of growth there is unsure. At 250 °C in rev-vdW-DF2 the cycles don't settle, but swing, and their mean is given. Such swings need the model's uniform layer, and may not be real. Whether rev-vdW-DF2 has a window rests on which adsorbates are assumed to crowd each other.", "rev-vdW-DF2": {"outcomes": {"50 to 150 °C": "no growth of Ru, with solid RuO2 favoured", "175 °C": "self-limited growth", "200 to 225 °C": "no growth of Ru, with solid RuO2 favoured", "250 °C": "self-limited growth, with solid RuO2 favoured", "275 to 650 °C": "self-limited growth"}, "°C": [100, 150, 200, 250, 300, 350, 400], "Ru in a cycle": [0, 0, 0, 0.21, 3.4, 3.4, 3.7], "Ru from the precursor alone, with no sink for its carbon": [0.0057, 0, 0, 0, 0, 0, 0.035], "the same if its residues can form solids": [0.0057, 0, 0, 0, 0, 0, 0.06], "Ru from the precursor alone, if its residues can form solids, and its carbon graphite, with no barrier": [0.013, 0, 0, 0.0069, 3.7, 5.2, 38], "where_the_layer_swings_from_cycle_to_cycle_so_that_the_last_ones'_mean_is_given": "250 °C", "C left in broken ligands by its first dose": [9.9, 16, 17, 18, 17, 17, 17], "at_150_°C_where_the_cycles_give_no_growth": {"left_on_each_nm2": {"O*": 16, "CHCCC*": 3.5, "CH2C(C)CC*": 0.34, "RuO(dmbd)*": 0.17}, "most_limiting_step": "The face is still slowly filling with C and O, of which the doses remove less than they bring."}}, "r²SCAN+rVV10": {"outcomes": {"50 to 175 °C": "no growth of Ru, with solid RuO2 favoured", "200 °C": "self-limited growth", "225 to 300 °C": "no growth of Ru, with solid RuO2 favoured", "325 to 525 °C": "self-limited growth", "550 to 625 °C": "self-limited growth; the precursor by itself deposits more if its residues can form RuC (which is unstable to its elements at 300 °C, and so stands for an impure film)", "650 °C": "self-limited growth"}, "°C": [100, 150, 200, 250, 300, 350, 400], "Ru in a cycle": [0, 0, 1.1, 0, 0, 3.4, 3.5], "Ru from the precursor alone, with no sink for its carbon": [0.008, 0, 0, 0, 0, 0, 0.0066], "Ru from the precursor alone, if its residues can form solids, and its carbon graphite, with no barrier": [0.0092, 0, 0, 0, 3.7, 4.0, 9.9], "C left in broken ligands by its first dose": [10, 12, 18, 18, 18, 17, 17], "at_175_°C_where_the_cycles_give_no_growth": {"left_on_each_nm2": {"O*": 16, "CH2C(C)CC*": 3.0, "CHCCC*": 0.43}, "most_limiting_step": "The face is still slowly filling with C and O, of which the doses remove less than they bring."}}, "optB88-vdW": {"outcomes": {"50 to 175 °C": "no growth of Ru, with solid RuO2 favoured", "200 °C": "self-limited growth, with solid RuO2 favoured", "225 to 600 °C": "self-limited growth", "625 to 650 °C": "self-limited growth; the precursor by itself deposits more if its residues can form RuC (which is unstable to its elements at 300 °C, and so stands for an impure film)"}, "°C": [100, 150, 200, 250, 300, 350, 400], "Ru in a cycle": [0, 0, 0.55, 3.4, 3.4, 3.4, 3.7], "Ru from the precursor alone, with no sink for its carbon": [0, 0, 0, 0, 0, 0.011, 0.17], "the same if its residues can form solids": [0, 0, 0, 0, 0, 0.012, 0.24], "Ru from the precursor alone, if its residues can form solids, and its carbon graphite, with no barrier": [0, 0, 0, 0, 3.6, 4.8, 28], "C left in broken ligands by its first dose": [10, 17, 17, 17, 17, 17, 17], "at_175_°C_where_the_cycles_give_no_growth": {"left_on_each_nm2": {"O*": 16, "CHCCC*": 3.8, "CH2C(C)CC*": 0.18, "RuO(dmbd)*": 0.12}}}, "RPBE": {"outcomes": {"50 to 100 °C": "no growth of Ru, with solid C favoured", "125 to 175 °C": "no growth of Ru, with solid RuO2 favoured", "200 to 425 °C": "self-limited growth", "450 °C": "no growth of Ru", "475 to 650 °C": "etching"}, "°C": [100, 150, 200, 250, 300, 350, 400], "Ru in a cycle": [0, 0, 2.1, 2.1, 1.8, 1.1, 0.27], "Ru from the precursor alone, with no sink for its carbon": [0, 0, 0, 0, 0, 0, 0], "Ru from the precursor alone, if its residues can form solids, and its carbon graphite, with no barrier": [0, 0, 0.59, 4.9, 51, 190, 560], "C left in broken ligands by its first dose": [6.9, 11, 12, 11, 8.9, 5.8, 4.1], "at_175_°C_where_the_cycles_give_no_growth": {"left_on_each_nm2": {"O*": 14, "CHCCC*": 2.2, "RuO(dmbd)*": 1.1}, "most_limiting_step": "The face is still slowly filling with C and O, of which the doses remove less than they bring."}}, "rev-vdW-DF2, if every adsorbate crowds every other": {"50 to 200 °C": "no growth of Ru, with solid RuO2 favoured", "225 to 375 °C": "no growth of Ru, with solid C favoured", "400 °C": "no growth of Ru, with solid C favoured; the precursor by itself deposits more if its residues can form RuC (which is unstable to its elements at 300 °C, and so stands for an impure film)", "425 to 500 °C": "unlimited growth, with solid C favoured; the precursor by itself deposits more if its residues can form RuC (which is unstable to its elements at 300 °C, and so stands for an impure film)", "525 °C": "self-limited growth, with solid C favoured; the precursor by itself deposits more if its residues can form RuC (which is unstable to its elements at 300 °C, and so stands for an impure film)", "550 to 650 °C": "etching; the precursor by itself deposits more if its residues can form RuC (which is unstable to its elements at 300 °C, and so stands for an impure film)"}}, "one_simulated_cycle": {"about": "Cycle 3 of rev-vdW-DF2's simulation at 325 °C, on each nm². Only the largest amounts are given.", "doses": [{"dose": "Ru(dmbd)(CO)3", "gases_given_off_less_taken_up": {"H2(g)": 14, "CO(g)": 9.1, "CO2(g)": 4.6, "Ru(dmbd)(CO)3(g)": -3.4, "H2O(g)": 0.018}, "left_after_its_purge": {"O*": 7.7, "CH2C(C)CC*": 2.5, "CHCCC*": 0.9, "CHCC*": 0.26}}, {"dose": "O2", "gases_given_off_less_taken_up": {"O2(g)": -21, "CO2(g)": 17, "H2(g)": 2.9, "H2O(g)": 0.21}, "left_after_its_purge": {"O*": 16}}]}, "simulated_window_up_to_400_°C": {"rev-vdW-DF2": "175 and 275 to 400 °C", "r²SCAN+rVV10": "200 and 325 to 400 °C", "optB88-vdW": "225 to 400 °C", "RPBE": "200 to 400 °C", "agreement": "All have one, and share 325 to 400 °C.", "rev-vdW-DF2, if every adsorbate crowds every other": "none", "what the precursor's own deposition leaves of each window if its carbon can also become graphite with no barrier": {"rev-vdW-DF2": "175 °C", "r²SCAN+rVV10": "200 °C", "optB88-vdW": "225 to 250 °C", "RPBE": "none"}, "caveat": "Within rev-vdW-DF2's window, a long dose of the precursor by itself favours solid C. It might go on decomposing on that solid, which the model can't show, so a real window may end far lower.", "solids_within_a_cycle": "At 325 °C rev-vdW-DF2 favours solid C after Ru(dmbd)(CO)3, by 1.00 eV an atom; and RuO2 after O2, by 0.66 eV an atom. The model keeps such atoms on top, for another dose to remove, so a real film may be less pure, or that solid.", "self-limited growth, without the window's other conditions": {"rev-vdW-DF2": "175 and 250 to 400 °C", "r²SCAN+rVV10": "200 and 325 to 400 °C", "optB88-vdW": "200 to 400 °C", "RPBE": "200 to 400 °C"}}}